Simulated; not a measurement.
{"material": "amorphous SiO₂/largely crystalline HfO₂ with an oxide layer of 50% Gd and 50% La", "family": "dipole layers between amorphous silica and largely crystalline hafnia", "design": {"dopant": "La", "codopant": "Gd", "share": 50}, "added_cations_1e14_per_cm2": {"Gd": 3.63, "La": 3.63}, "method": "Learned potentials made this structure. NEP89 quenched the two films, and PET-MAD relaxed them, and then, with every mass set to 25 u, melted the middle of the stack at 5000 K, held it at 3200 K for 4.5 ps, cooled it to 1400 K in 9 ps and then to 100 K, and relaxed it. r²SCAN in VASP at 420 eV (PAW, Γ point, dipole correction) then relaxed it for up to 12 steps, towards 0.12 eV/Å. Atoms tagged 0 stayed where the potentials put them, and those tagged 2 moved as one body. A threshold shift is the vacuum step of a blank, which is the same stack with a layer of HfO₂, less this stack's. The learned potential is poor for open 4f shells, so it melted Y in place of Gd, and only the DFT relaxation tells the two apart. There Gd is trivalent, with its 4f electrons held in the core, so their levels are left out of the gap. Our DFT code has no PAW file of Eu, Gd or Yb with 4f in the core, so VASP calculated these cells. The undoped ones are our DFT code's.", "check_against_measurements": "This method missed its check: for six elements, differences between mean shifts were 0.32 V off, where 0.25 was allowed and predicting no change gives 0.44. That supports a large change's direction, and not its size. The other quantities are unchecked. Measured with Gd alone, in other stacks: about −0.35 V from a cap of unknown dose, though +0.11 V without the gate's silicon overlayer (Caraveo-Frescas et al., Applied Physics Letters, 2012).", "limits": "There is no silicon channel, gate metal or fixed charge, and the layer was put at the interface by hand. The potentials have no explicit long-range electrostatics. PET-MAD's energies favour large dipoles more than r²SCAN's do, so it probably exaggerates differences between layers. The slab's free faces can set its gap. The melt's height is fixed by an assumed volume for each oxide, which the added thickness mostly repeats.", "note": "This is one small glass. Its step scatters from glass to glass by 0.6 to 1.2 V, depending on the layer, so only the mean of many is a prediction. A state's shares are of its weight inside VASP's PAW spheres, and another division would give other shares.", "zero_of_the_shifts": "The blank only adds HfO₂ to HfO₂, which should shift nothing, yet its vacuum step lies 0.26 ± 0.05 V from that of the stack with no layer, for an unknown cause. So the zero of these shifts is unsure by about that much, and those from the blank were mostly more negative than the measured ones.", "threshold_shift_of_all_cells_V": {"mean": -0.617, "standard_error": 0.077, "cells": 128, "mean_from_the_stack_with_no_layer": -0.352}, "r2SCAN": {"vacuum_step_hafnia_less_silica_eV": -0.042, "slab_gap_eV": 4.189, "highest_filled_state_shares": {"Si": 0.01, "O": 0.94, "Hf": 0.0, "Gd": 0.01, "La": 0.04}, "lowest_empty_state_shares": {"Si": 0.0, "O": 0.14, "Hf": 0.86, "Gd": 0.0, "La": 0.0}, "threshold_shift_V": -1.466, "largest_force_left_eV_per_angstrom": 0.118, "dopants": {"Gd": {"effective_coordination_number": 5.2, "oxygen_bond_angstrom": 2.271, "share_of_its_oxygens_on_Si": 0.61, "share_of_its_oxygens_on_Hf": 0.48}, "La": {"effective_coordination_number": 5.1, "oxygen_bond_angstrom": 2.407, "share_of_its_oxygens_on_Si": 0.61, "share_of_its_oxygens_on_Hf": 0.44}}, "Si_O_Si_bridges": 39, "oxygens_on_one_Si": 18, "O_O_bonds": 0}, "structure_from_the_learned_potentials": {"cell_angstrom": [10.5, 10.5, 29.0], "elements": "Si O O O O O O Si O Si O O Si O Si Si O O O O O O O Si O Si Si Si O Si O O Si O Si O O O Si Si O O O O O O Si Si O O O O O O Si Si O O O O O Si Si O O O O Si O Si O Si O Hf Hf O Hf Hf Hf O O Hf Hf O O Hf Hf O Hf O O O O O O O Hf O Hf Hf O O O Hf O O O O O O Hf O O Hf O O O Hf O O O Hf O O O Hf O Hf O O O O O O O Hf Hf O Hf Hf O O O O O Gd Gd O O Gd O La O O O La La Gd O O O La O O", "tags": "00010101010100010110011010101001110000010110100111100011001011001011111012222121222122121121212221111221221122111111122222211221112121211221211111111111111111111111", "positions_angstrom": [[4.192, 7.309, 6.181], [10.113, 2.678, 6.857], [5.676, 0.878, 5.059], [9.755, 4.414, 12.53], [7.445, 2.252, 6.565], [3.33, 9.831, 11.076], [2.158, 2.069, 6.336], [4.844, 9.414, 11.43], [2.629, 6.923, 5.954], [1.43, 1.192, 12.368], [1.363, 6.406, 8.282], [2.352, 5.589, 10.571], [7.486, 5.762, 8.516], [6.693, 7.176, 8.402], [5.198, 10.013, 5.878], [7.77, 0.389, 9.478], [8.448, 8.192, 6.315], [7.415, 4.903, 9.857], [8.068, 0.429, 11.062], [10.499, 6.681, 5.914], [5.989, 3.708, 5.191], [3.864, 3.426, 9.819], [1.538, 8.189, 10.132], [3.377, 1.341, 7.131], [0.88, 10.231, 16.064], [1.363, 6.176, 6.654], [9.822, 10.005, 16.475], [5.959, 2.256, 5.941], [5.586, 0.305, 11.759], [1.162, 3.162, 7.017], [6.44, 9.789, 6.899], [0.133, 6.638, 13.44], [1.266, 6.614, 9.895], [0.912, 10.257, 11.816], [8.837, 1.728, 7.162], [5.156, 6.067, 5.822], [8.263, 9.516, 8.718], [6.666, 4.734, 7.561], [5.213, 7.354, 9.019], [5.035, 8.45, 14.387], [4.788, 8.552, 5.275], [6.616, 2.688, 11.291], [4.777, 5.927, 9.74], [4.737, 2.256, 7.042], [6.29, 0.902, 9.131], [1.644, 3.34, 8.573], [6.424, 5.077, 5.967], [6.917, 1.219, 11.948], [7.269, 1.517, 13.463], [10.247, 3.927, 15.12], [1.822, 4.252, 13.509], [8.926, 6.031, 7.832], [8.643, 1.626, 8.77], [3.774, 10.405, 6.547], [0.288, 3.67, 13.61], [9.822, 6.054, 12.178], [4.245, 7.67, 7.779], [7.83, 5.786, 5.467], [5.32, 8.526, 10.124], [1.404, 4.589, 6.331], [2.632, 1.009, 13.465], [1.963, 9.041, 11.464], [8.938, 6.659, 6.322], [8.978, 0.225, 6.55], [0.298, 2.102, 13.084], [2.813, 1.052, 8.629], [10.389, 6.242, 10.653], [2.528, 2.401, 9.581], [1.974, 2.049, 11.033], [3.816, 4.948, 10.66], [5.032, 8.507, 12.739], [8.029, 9.513, 7.107], [4.392, 4.627, 12.116], [9.535, 1.446, 23.514], [4.287, 9.279, 22.413], [0.788, 7.84, 23.938], [6.036, 1.444, 23.515], [9.308, 5.269, 19.729], [9.535, 6.695, 23.513], [4.232, 9.87, 20.175], [2.537, 8.162, 22.121], [7.784, 9.282, 22.416], [2.536, 6.692, 23.51], [5.85, 4.486, 18.081], [0.782, 5.399, 23.88], [0.786, 4.028, 22.412], [5.953, 5.514, 19.865], [7.781, 5.402, 23.887], [2.368, 0.198, 19.554], [0.828, 9.506, 20.309], [7.787, 2.594, 23.94], [4.597, 1.339, 15.499], [6.036, 2.914, 22.125], [2.47, 9.179, 18.216], [7.787, 7.843, 23.941], [4.285, 7.84, 23.939], [7.784, 4.032, 22.414], [6.549, 2.449, 16.695], [5.767, 5.656, 16.105], [6.155, 0.19, 19.768], [9.926, 6.818, 18.628], [2.536, 2.912, 22.119], [4.284, 2.591, 23.939], [4.236, 8.169, 18.564], [7.781, 0.152, 23.889], [9.524, 0.192, 21.929], [7.141, 5.044, 14.696], [7.414, 6.55, 16.875], [0.788, 2.59, 23.938], [2.531, 0.188, 21.928], [0.956, 7.814, 17.876], [0.692, 1.403, 19.273], [5.992, 9.301, 18.307], [2.57, 4.971, 19.684], [2.734, 3.743, 18.13], [2.27, 2.382, 15.669], [3.107, 1.018, 17.727], [0.786, 9.278, 22.412], [9.534, 8.166, 22.125], [6.031, 0.191, 21.929], [0.782, 0.149, 23.882], [4.286, 4.029, 22.412], [2.532, 5.438, 21.927], [4.322, 4.258, 20.361], [5.466, 1.881, 18.96], [6.036, 6.692, 23.514], [6.03, 5.441, 21.927], [2.796, 0.355, 15.594], [2.297, 6.723, 18.85], [0.997, 6.931, 16.178], [4.286, 0.149, 23.884], [7.884, 9.49, 20.258], [6.037, 8.165, 22.125], [9.902, 9.561, 18.131], [9.523, 5.442, 21.928], [4.375, 2.647, 17.222], [9.651, 0.212, 19.844], [9.535, 2.916, 22.125], [2.536, 1.442, 23.512], [7.343, 2.99, 18.381], [4.285, 5.398, 23.883], [7.663, 6.573, 19.751], [7.621, 4.08, 20.276], [0.698, 4.425, 20.219], [4.417, 4.128, 15.708], [7.959, 8.114, 18.204], [6.164, 3.02, 9.246], [4.59, 6.928, 17.172], [4.947, 6.82, 14.581], [6.897, 0.736, 15.379], [2.234, 8.045, 12.652], [0.629, 2.795, 17.128], [9.109, 8.629, 16.039], [8.016, 1.325, 19.315], [8.307, 6.555, 12.327], [2.356, 6.643, 14.307], [9.12, 6.255, 15.301], [3.585, 3.056, 13.996], [8.98, 0.858, 16.356], [3.616, 9.066, 15.016], [9.13, 3.987, 18.137], [6.911, 4.821, 12.475], [6.275, 9.208, 15.026], [4.688, 6.997, 20.033]]}, "structure_after_r2SCAN": {"cell_angstrom": [10.5, 10.5, 29.0], "elements": "Si O O O O O O Si O Si O O Si O Si Si O O O O O O O Si O Si Si Si O Si O O Si O Si O O O Si Si O O O O O O Si Si O O O O O O Si Si O O O O O Si Si O O O O Si O Si O Si O Hf Hf O Hf Hf Hf O O Hf Hf O O Hf Hf O Hf O O O O O O O Hf O Hf Hf O O O Hf O O O O O O Hf O O Hf O O O Hf O O O Hf O O O Hf O Hf O O O O O O O Hf Hf O Hf Hf O O O O O Gd Gd O O Gd O La O O O La La Gd O O O La O O", "tags": "00010101010100010110011010101001110000010110100111100011001011001011111012222121222122121121212221111221221122111111122222211221112121211221211111111111111111111111", "positions_angstrom": [[4.192, 7.309, 6.181], [10.113, 2.678, 6.857], [5.676, 0.878, 5.059], [9.766, 4.312, 12.376], [7.445, 2.252, 6.565], [3.285, 9.799, 11.004], [2.158, 2.069, 6.336], [4.797, 9.416, 11.403], [2.629, 6.923, 5.954], [1.392, 1.102, 12.357], [1.363, 6.406, 8.282], [2.313, 5.591, 10.559], [7.486, 5.762, 8.516], [6.693, 7.176, 8.402], [5.198, 10.013, 5.878], [7.768, 0.385, 9.47], [8.448, 8.192, 6.315], [7.423, 4.906, 9.855], [8.027, 0.413, 11.055], [10.499, 6.681, 5.914], [5.989, 3.708, 5.191], [3.821, 3.42, 9.818], [1.451, 8.163, 10.129], [3.377, 1.341, 7.131], [0.85, 10.201, 15.869], [1.363, 6.176, 6.654], [9.792, 10.046, 16.268], [5.959, 2.256, 5.941], [5.505, 0.339, 11.676], [1.162, 3.162, 7.017], [6.44, 9.789, 6.899], [0.245, 6.514, 13.242], [1.217, 6.595, 9.873], [0.86, 10.181, 11.793], [8.837, 1.728, 7.162], [5.156, 6.067, 5.822], [8.263, 9.516, 8.718], [6.666, 4.734, 7.561], [5.213, 7.354, 9.019], [4.992, 8.382, 14.359], [4.788, 8.552, 5.275], [6.579, 2.678, 11.28], [4.755, 5.908, 9.695], [4.737, 2.256, 7.042], [6.29, 0.89, 9.089], [1.644, 3.34, 8.573], [6.424, 5.077, 5.967], [6.863, 1.2, 11.923], [7.202, 1.439, 13.441], [10.286, 3.97, 14.989], [1.841, 4.125, 13.342], [8.926, 6.031, 7.832], [8.643, 1.626, 8.77], [3.774, 10.405, 6.547], [0.292, 3.608, 13.492], [9.827, 5.947, 12.057], [4.245, 7.67, 7.779], [7.83, 5.786, 5.467], [5.321, 8.509, 10.128], [1.404, 4.589, 6.331], [2.605, 0.872, 13.421], [1.94, 8.992, 11.447], [8.938, 6.659, 6.322], [8.978, 0.225, 6.55], [0.249, 2.015, 13.049], [2.813, 1.052, 8.629], [10.306, 6.162, 10.514], [2.499, 2.381, 9.59], [1.95, 1.991, 11.032], [3.774, 4.954, 10.621], [5.028, 8.542, 12.719], [8.029, 9.513, 7.107], [4.366, 4.646, 12.068], [9.506, 1.373, 23.233], [4.258, 9.206, 22.132], [0.759, 7.767, 23.656], [6.007, 1.371, 23.234], [9.28, 5.264, 19.472], [9.506, 6.622, 23.232], [4.196, 9.773, 19.944], [2.508, 8.09, 21.84], [7.756, 9.209, 22.135], [2.507, 6.619, 23.229], [5.828, 4.42, 17.866], [0.754, 5.327, 23.599], [0.757, 3.956, 22.13], [5.902, 5.479, 19.614], [7.752, 5.329, 23.605], [2.335, 0.165, 19.355], [0.802, 9.412, 20.022], [7.758, 2.521, 23.659], [4.58, 1.256, 15.461], [6.007, 2.842, 21.844], [2.484, 9.229, 17.893], [7.758, 7.771, 23.66], [4.256, 7.768, 23.658], [7.756, 3.959, 22.133], [6.542, 2.485, 16.485], [5.804, 5.549, 15.953], [6.13, 0.151, 19.529], [9.918, 6.826, 18.435], [2.507, 2.839, 21.838], [4.255, 2.518, 23.658], [4.167, 8.118, 18.388], [7.752, 0.08, 23.608], [9.495, 0.12, 21.648], [7.15, 4.966, 14.542], [7.476, 6.427, 16.66], [0.759, 2.518, 23.657], [2.502, 0.115, 21.647], [0.912, 7.876, 17.696], [0.648, 1.35, 19.111], [5.916, 9.308, 18.072], [2.572, 5.044, 19.458], [2.735, 3.852, 17.887], [2.27, 2.309, 15.532], [3.038, 1.107, 17.66], [0.758, 9.206, 22.131], [9.506, 8.094, 21.844], [6.002, 0.119, 21.648], [0.754, 0.077, 23.6], [4.257, 3.957, 22.131], [2.504, 5.365, 21.646], [4.283, 4.194, 20.097], [5.473, 1.848, 18.743], [6.007, 6.62, 23.232], [6.001, 5.368, 21.646], [2.789, 0.278, 15.589], [2.298, 6.808, 18.618], [0.936, 6.98, 16.01], [4.257, 0.077, 23.603], [7.841, 9.438, 20.009], [6.008, 8.092, 21.844], [9.864, 9.518, 17.894], [9.495, 5.369, 21.647], [4.365, 2.663, 17.085], [9.613, 0.158, 19.595], [9.507, 2.844, 21.844], [2.507, 1.37, 23.231], [7.36, 2.943, 18.166], [4.257, 5.326, 23.602], [7.601, 6.52, 19.477], [7.586, 4.043, 20.02], [0.699, 4.441, 19.931], [4.404, 4.082, 15.529], [7.868, 8.097, 17.925], [6.123, 3.016, 9.227], [4.761, 6.863, 17.096], [4.919, 6.736, 14.472], [6.897, 0.618, 15.355], [2.308, 7.991, 12.602], [0.653, 2.828, 17.005], [8.978, 8.758, 15.743], [7.987, 1.256, 19.076], [8.354, 6.514, 12.365], [2.37, 6.501, 14.213], [9.108, 6.314, 15.048], [3.628, 2.917, 13.846], [9.024, 0.954, 16.275], [3.588, 8.983, 15.006], [9.116, 3.967, 17.925], [6.832, 4.857, 12.386], [6.248, 9.064, 15.036], [4.572, 6.901, 19.853]]}, "run_times": ["melt and quench of 2 cells with the learned potential PET-MAD, 64 runs (164 atoms): 2,233 to 5,214 s each on 4 vCPUs (AMD EPYC, Intel Xeon).", "r²SCAN relaxation in VASP, 128 runs (164 atoms): 1,324 to 6,794 s each on 16 vCPUs (AMD EPYC, Intel Xeon).", "HSE06 single point in VASP, 4 runs (164 atoms): 1,535 to 2,508 s each on 16 vCPUs (AMD EPYC)."]}